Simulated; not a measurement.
{"material": "amorphous SiO₂/largely crystalline HfO₂ with an oxide layer of 75% Lu and 25% Sr", "family": "dipole layers between amorphous silica and largely crystalline hafnia", "design": {"dopant": "Lu", "codopant": "Sr", "share": 25}, "added_cations_1e14_per_cm2": {"Lu": 5.44, "Sr": 1.81}, "method": "Learned potentials made this structure. NEP89 quenched the two films, and PET-MAD relaxed them, and then, with every mass set to 25 u, melted the middle of the stack at 5000 K, held it at 3200 K for 4.5 ps, cooled it to 1400 K in 9 ps and then to 100 K, and relaxed it. r²SCAN at 500 eV (PAW, Γ point, dipole correction) then relaxed it for up to 12 steps, towards 0.12 eV/Å. Atoms tagged 0 stayed where the potentials put them, and those tagged 2 moved as one body. The undoped stacks' and crystalline oxides' values were calculated beforehand in the DFT code, with the same PAW files. A threshold shift is the vacuum step of a blank, which is the same stack with a layer of HfO₂, less this stack's.", "check_against_measurements": "This method missed its check: for six elements, differences between mean shifts were 0.32 V off, where 0.25 was allowed and predicting no change gives 0.44. That supports a large change's direction, and not its size. The other quantities are unchecked. No measured shift was compared for Lu. Measured with Sr alone, in other stacks: the most negative of five caps of unknown dose (Kirsch et al., Applied Physics Letters, 2008), whose shifts were 0.25 to 0.6 V in size (Sivasubramani et al., VLSI Symposium 2007).", "limits": "There is no silicon channel, gate metal or fixed charge, and the layer was put at the interface by hand. The potentials have no explicit long-range electrostatics. PET-MAD's energies favour large dipoles more than r²SCAN's do, so it probably exaggerates differences between layers. The slab's free faces can set its gap. The melt's height is fixed by an assumed volume for each oxide, which the added thickness mostly repeats.", "note": "This is one small glass. Its step scatters from glass to glass by 0.6 to 1.2 V, depending on the layer, so only the mean of many is a prediction. A state's shares are as the DFT code divides it among the atoms, and another division would give other shares.", "zero_of_the_shifts": "The blank only adds HfO₂ to HfO₂, which should shift nothing, yet its vacuum step lies 0.26 ± 0.05 V from that of the stack with no layer, for an unknown cause. So the zero of these shifts is unsure by about that much, and those from the blank were mostly more negative than the measured ones.", "threshold_shift_of_all_cells_V": {"mean": -0.418, "standard_error": 0.079, "cells": 126, "mean_from_the_stack_with_no_layer": -0.154}, "r2SCAN": {"vacuum_step_hafnia_less_silica_eV": -0.268, "slab_gap_eV": 3.828, "highest_filled_state_shares": {"Si": 0.0, "O": 0.94, "Hf": 0.06, "Sr": 0.0, "Lu": 0.0}, "lowest_empty_state_shares": {"Si": 0.15, "O": 0.66, "Hf": 0.08, "Sr": 0.02, "Lu": 0.09}, "threshold_shift_V": -1.205, "largest_force_left_eV_per_angstrom": 0.078, "dopants": {"Lu": {"effective_coordination_number": 4.86, "oxygen_bond_angstrom": 2.186, "share_of_its_oxygens_on_Si": 0.68, "share_of_its_oxygens_on_Hf": 0.48}, "Sr": {"effective_coordination_number": 5.56, "oxygen_bond_angstrom": 2.601, "share_of_its_oxygens_on_Si": 0.64, "share_of_its_oxygens_on_Hf": 0.36}}, "Si_O_Si_bridges": 38, "oxygens_on_one_Si": 20, "O_O_bonds": 0}, "structure_from_the_learned_potentials": {"cell_angstrom": [10.5, 10.5, 29.0], "elements": "Si Si O O O O O Si O O Si O O O Si O O O Si O O Si Si O O O O Si O O O O Si O Si O Si O Si O O O O O Si O Si Si Si O O Si Si O O O O O O Si O O O O O Si O Si Si O Si O O O O Hf O Hf Hf Hf O O O O O O Hf Hf Hf O O O Hf Hf Hf O O O O O Hf O O O O Hf Hf O O Hf O Hf O O O Hf Hf O O O Hf Hf O O Hf O Hf Hf O Hf O Hf O O O O O O O O O O O O Sr Lu Lu O O O O O Lu O O Lu O O O Sr O Lu Lu", "tags": "0001110101000000110010010001101100011110110111111000000001011011000101102221221221121121121221121121222211112222121212121211112221221111111122221111111111111111111", "positions_angstrom": [[7.484, 8.54, 6.14], [7.099, 0.85, 6.128], [1.597, 6.34, 5.797], [7.97, 0.013, 11.841], [5.832, 5.711, 12.087], [6.068, 8.842, 11.68], [4.735, 9.194, 8.806], [10.486, 1.077, 16.431], [6.748, 2.186, 5.262], [0.278, 0.564, 10.886], [2.865, 2.581, 6.265], [6.34, 3.605, 7.372], [8.898, 7.745, 6.186], [1.711, 3.65, 5.828], [1.023, 4.974, 6.439], [5.766, 0.5, 7.028], [4.345, 5.873, 14.284], [8.323, 4.965, 11.716], [5.43, 6.338, 5.903], [4.28, 2.982, 5.624], [9.921, 9.245, 12.908], [6.027, 9.98, 8.278], [9.657, 0.68, 7.958], [9.863, 2.931, 11.407], [5.428, 6.012, 7.518], [2.886, 7.628, 7.754], [1.308, 4.886, 8.041], [4.324, 5.525, 12.719], [8.968, 5.882, 16.631], [9.919, 5.189, 6.247], [6.709, 0.101, 9.583], [0.454, 5.411, 11.543], [6.574, 5.019, 8.155], [10.076, 2.051, 8.753], [5.82, 3.424, 5.831], [1.598, 2.829, 9.988], [7.206, 9.611, 10.759], [5.767, 2.988, 14.358], [9.221, 7.268, 15.8], [6.456, 7.503, 5.474], [6.384, 3.134, 11.844], [8.154, 8.296, 10.18], [7.07, 8.876, 7.688], [2.792, 8.45, 10.155], [6.793, 4.649, 11.324], [6.544, 4.776, 9.73], [9.839, 4.456, 12.185], [5.087, 2.747, 12.86], [0.381, 9.611, 11.628], [3.097, 2.569, 7.864], [2.08, 8.963, 5.668], [1.762, 10.338, 6.498], [2.645, 7.499, 6.15], [8.332, 1.097, 7.148], [2.472, 10.2, 7.942], [7.482, 9.965, 5.328], [10.321, 6.966, 8.198], [0.232, 8.349, 10.508], [4.007, 6.961, 5.46], [9.593, 8.288, 9.34], [4.554, 1.248, 12.791], [2.395, 1.121, 5.744], [9.515, 9.788, 8.759], [3.212, 4.816, 9.661], [0.201, 0.15, 6.828], [9.241, 6.435, 7.076], [7.943, 5.784, 7.768], [0.202, 2.091, 10.297], [3.154, 8.936, 8.676], [1.822, 9.513, 12.337], [2.368, 3.735, 8.865], [5.884, 4.93, 5.176], [5.685, 4.121, 21.808], [5.687, 7.621, 21.801], [8.212, 0.627, 22.002], [2.549, 5.987, 18.378], [8.21, 7.626, 21.999], [4.428, 0.621, 23.385], [5.94, 0.662, 19.594], [9.678, 4.123, 23.397], [2.958, 7.618, 21.992], [1.178, 4.516, 17.888], [4.026, 7.223, 19.053], [0.438, 0.634, 21.804], [2.327, 0.566, 18.174], [3.621, 4.328, 18.996], [4.43, 4.119, 23.391], [8.538, 9.418, 18.608], [3.133, 9.235, 18.432], [5.718, 2.373, 23.765], [7.249, 7.649, 18.323], [0.434, 4.121, 21.814], [9.678, 7.624, 23.386], [7.973, 5.478, 18.406], [6.651, 8.676, 16.363], [3.279, 2.367, 23.82], [3.392, 5.542, 16.587], [6.872, 2.399, 20.156], [0.47, 9.376, 23.748], [6.664, 9.879, 14.768], [1.847, 9.372, 22.281], [0.436, 7.62, 21.804], [2.962, 0.624, 21.995], [3.28, 9.369, 23.806], [9.249, 5.82, 19.831], [0.696, 0.429, 19.648], [5.459, 3.852, 19.633], [8.926, 8.602, 16.756], [8.529, 5.879, 23.819], [9.682, 0.625, 23.389], [5.689, 0.631, 21.806], [1.843, 2.371, 22.294], [7.08, 9.399, 20.203], [5.718, 9.372, 23.753], [6.928, 10.45, 17.876], [7.094, 5.874, 22.29], [2.679, 2.642, 18.038], [8.21, 4.124, 22.011], [4.68, 9.578, 19.624], [3.28, 5.874, 23.817], [5.78, 7.739, 19.763], [7.097, 9.376, 22.289], [1.258, 2.444, 19.91], [4.604, 9.161, 16.769], [3.848, 7.346, 15.776], [1.911, 9.394, 20.072], [4.427, 7.618, 23.38], [1.842, 5.868, 22.293], [8.531, 9.374, 23.817], [0.118, 4.388, 19.694], [0.469, 5.876, 23.765], [7.094, 2.375, 22.296], [4.509, 1.99, 19.131], [9.983, 0.444, 17.895], [6.494, 5.762, 20.047], [0.744, 10.492, 15.536], [6.298, 4.323, 17.845], [7.942, 7.494, 14.822], [9.175, 3.827, 18.224], [9.741, 9.649, 20.048], [8.531, 2.374, 23.824], [5.718, 5.872, 23.757], [0.47, 2.371, 23.768], [2.959, 4.12, 22.008], [8.237, 2.019, 13.458], [5.073, 4.376, 15.946], [10.112, 3.922, 16.228], [2.288, 7.802, 17.226], [9.778, 4.088, 13.767], [3.974, 3.934, 12.572], [9.3, 1.919, 15.691], [1.015, 2.319, 16.76], [7.716, 8.873, 13.271], [1.56, 5.773, 20.137], [3.366, 6.621, 11.975], [1.928, 6.331, 10.356], [3.87, 2.708, 16.491], [3.325, 8.593, 14.248], [0.151, 7.233, 15.124], [4.497, 0.728, 15.164], [5.746, 6.928, 16.16], [3.835, 8.778, 12.085], [1.126, 8.905, 14.356]]}, "structure_after_r2SCAN": {"cell_angstrom": [10.5, 10.5, 29.0], "elements": "Si Si O O O O O Si O O Si O O O Si O O O Si O O Si Si O O O O Si O O O O Si O Si O Si O Si O O O O O Si O Si Si Si O O Si Si O O O O O O Si O O O O O Si O Si Si O Si O O O O Hf O Hf Hf Hf O O O O O O Hf Hf Hf O O O Hf Hf Hf O O O O O Hf O O O O Hf Hf O O Hf O Hf O O O Hf Hf O O O Hf Hf O O Hf O Hf Hf O Hf O Hf O O O O O O O O O O O O Sr Lu Lu O O O O O Lu O O Lu O O O Sr O Lu Lu", "tags": "0001110101000000110010010001101100011110110111111000000001011011000101102221221221121121121221121121222211112222121212121211112221221111111122221111111111111111111", "positions_angstrom": [[7.484, 8.54, 6.14], [7.099, 0.85, 6.128], [1.597, 6.34, 5.797], [8.244, -0.109, 11.724], [6.169, 5.638, 12.089], [6.265, 8.771, 11.615], [4.735, 9.194, 8.806], [10.983, 0.925, 16.298], [6.748, 2.186, 5.262], [0.494, 0.525, 10.801], [2.865, 2.581, 6.265], [6.34, 3.605, 7.372], [8.898, 7.745, 6.186], [1.711, 3.65, 5.828], [1.023, 4.974, 6.439], [5.766, 0.5, 7.028], [4.603, 5.683, 14.166], [8.611, 4.968, 11.601], [5.43, 6.338, 5.903], [4.28, 2.982, 5.624], [10.218, 9.192, 12.872], [6.027, 9.98, 8.278], [9.657, 0.68, 7.958], [10.011, 2.843, 11.424], [5.428, 6.012, 7.518], [2.886, 7.628, 7.754], [1.308, 4.886, 8.041], [4.629, 5.396, 12.6], [9.471, 5.691, 16.46], [9.919, 5.189, 6.247], [6.765, 0.064, 9.572], [0.712, 5.305, 11.557], [6.574, 5.019, 8.155], [10.076, 2.051, 8.753], [5.82, 3.424, 5.831], [1.661, 2.84, 9.956], [7.365, 9.557, 10.689], [6.161, 2.83, 14.184], [9.705, 7.05, 15.592], [6.456, 7.503, 5.474], [6.754, 3.039, 11.71], [8.267, 8.2, 10.122], [7.07, 8.876, 7.688], [2.874, 8.397, 10.143], [7.085, 4.586, 11.264], [6.648, 4.755, 9.714], [10.06, 4.378, 12.171], [5.456, 2.612, 12.698], [0.622, 9.589, 11.566], [3.097, 2.569, 7.864], [2.08, 8.963, 5.668], [1.762, 10.338, 6.498], [2.645, 7.499, 6.15], [8.332, 1.097, 7.148], [2.472, 10.2, 7.942], [7.482, 9.965, 5.328], [10.321, 6.966, 8.198], [0.363, 8.344, 10.449], [4.007, 6.961, 5.46], [9.702, 8.263, 9.305], [4.932, 1.111, 12.623], [2.395, 1.121, 5.744], [9.546, 9.783, 8.759], [3.335, 4.798, 9.551], [0.201, 0.15, 6.828], [9.241, 6.435, 7.076], [7.943, 5.784, 7.768], [0.302, 2.051, 10.258], [3.154, 8.936, 8.676], [2.084, 9.514, 12.247], [2.401, 3.746, 8.833], [5.884, 4.93, 5.176], [6.258, 3.886, 21.616], [6.261, 7.386, 21.61], [8.786, 0.392, 21.81], [3.08, 5.784, 18.247], [8.783, 7.39, 21.807], [5.002, 0.386, 23.193], [6.504, 0.439, 19.401], [10.252, 3.888, 23.205], [3.532, 7.383, 21.8], [1.691, 4.348, 17.716], [4.592, 7.018, 18.856], [1.011, 0.399, 21.612], [2.865, 0.346, 17.992], [4.157, 4.104, 18.853], [5.003, 3.884, 23.199], [9.094, 9.199, 18.395], [3.68, 9.026, 18.274], [6.292, 2.138, 23.573], [7.764, 7.415, 18.093], [1.007, 3.886, 21.622], [10.252, 7.389, 23.194], [8.504, 5.271, 18.24], [7.122, 8.475, 16.192], [3.852, 2.132, 23.628], [3.908, 5.354, 16.474], [7.433, 2.172, 19.961], [1.043, 9.141, 23.556], [7.116, 9.686, 14.597], [2.42, 9.137, 22.089], [1.01, 7.385, 21.612], [3.536, 0.389, 21.803], [3.853, 9.134, 23.614], [9.794, 5.609, 19.654], [1.24, 0.191, 19.473], [6.005, 3.62, 19.452], [9.48, 8.387, 16.545], [9.102, 5.644, 23.627], [10.255, 0.39, 23.197], [6.262, 0.396, 21.614], [2.416, 2.136, 22.102], [7.658, 9.17, 20.0], [6.291, 9.137, 23.561], [7.448, 10.213, 17.668], [7.668, 5.638, 22.099], [3.205, 2.428, 17.893], [8.783, 3.889, 21.819], [5.247, 9.356, 19.442], [3.853, 5.639, 23.625], [6.339, 7.523, 19.581], [7.67, 9.141, 22.097], [1.798, 2.222, 19.716], [5.089, 8.975, 16.578], [4.275, 7.165, 15.625], [2.475, 9.176, 19.898], [5.0, 7.383, 23.189], [2.415, 5.633, 22.101], [9.104, 9.14, 23.625], [0.65, 4.172, 19.52], [1.042, 5.641, 23.573], [7.668, 2.14, 22.104], [5.067, 1.761, 18.936], [10.479, 0.276, 17.743], [7.055, 5.534, 19.862], [1.242, 10.339, 15.414], [6.822, 4.119, 17.663], [8.403, 7.284, 14.647], [9.694, 3.62, 18.048], [10.318, 9.374, 19.826], [9.104, 2.139, 23.633], [6.291, 5.638, 23.565], [1.044, 2.136, 23.576], [3.532, 3.885, 21.816], [8.552, 1.795, 13.437], [5.561, 4.214, 15.813], [10.614, 3.76, 16.061], [2.772, 7.604, 17.096], [10.006, 4.013, 13.742], [4.337, 3.798, 12.391], [9.8, 1.754, 15.548], [1.527, 2.146, 16.616], [8.078, 8.624, 13.078], [2.102, 5.536, 19.982], [3.681, 6.508, 11.859], [2.119, 6.289, 10.376], [4.369, 2.526, 16.331], [3.701, 8.457, 14.105], [0.618, 6.981, 14.876], [4.893, 0.532, 15.009], [6.188, 6.74, 15.924], [4.1, 8.714, 11.979], [1.508, 8.754, 14.233]]}, "run_times": ["melt and quench of 2 cells with the learned potential PET-MAD, 64 runs (163 atoms): 2,035 to 5,457 s each on 4 vCPUs (AMD EPYC, Intel Xeon).", "r²SCAN relaxation, 127 runs (163 atoms): 138 to 1,285 s each on 16 vCPUs (AMD EPYC, Intel Xeon).", "HSE06 single point, 4 runs (163 atoms): 678 to 1,212 s each on 16 vCPUs (Intel Xeon)."]}